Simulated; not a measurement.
{"formula": "CsPbCl3", "space_group": "Pm-3m", "property": "the volume at which its energy is least, and the bulk modulus", "method": {"name": "AFQMC on the volume, starting from the crystal as relaxed in r²SCAN+rVV10", "program": "Our DFT code; VASP 6.6.1", "by_quantity": ["bulk modulus: AFQMC, under hydrostatic pressure; in a supercell of 5 atoms, carried to the infinite crystal by the RPA", "volume: AFQMC; in a supercell of 5 atoms, carried to the infinite crystal by the RPA"], "in_general": "Auxiliary-field quantum Monte Carlo (AFQMC), without a constraint, in a supercell of up to 168 electrons, carried to the infinite crystal by Hartree–Fock and the random-phase approximation (RPA). It takes three volumes, without vibrations. For twelve simple crystals its volumes lay 0.9% above the measurements in Goldzak et al. (2022) on average, and r²SCAN's 1.2%. Its bulk moduli missed by 2% (at most 8%), and r²SCAN's by 3%. Our DFT code does the random walk, with harder atomic datasets than a ground state's, at their own cutoff. VASP gives Hartree–Fock and the RPA. Our own scripts choose the supercells, extrapolate in the basis and the k-mesh, and add the parts.", "caveats": ["Our DFT code calculated the energy by auxiliary-field quantum Monte Carlo (AFQMC) at 32.24, 35.63 and 39.38 Å³ per atom, in a supercell of 5 atoms at one k-point, with a basis made from PBEsol's orbitals. VASP carried it to the infinite crystal by the random-phase approximation (RPA) on Hartree–Fock orbitals.", "The errors are judged from the walk's noise, and from our tests on other crystals against measurements and in larger supercells."]}, "notes": ["Our DFT code calculated the energy by auxiliary-field quantum Monte Carlo (AFQMC) at 32.24, 35.63 and 39.38 Å³ per atom, in a supercell of 5 atoms at one k-point, with a basis made from PBEsol's orbitals. VASP carried it to the infinite crystal by the random-phase approximation (RPA) on Hartree–Fock orbitals.", "The errors are judged from the walk's noise, and from our tests on other crystals against measurements and in larger supercells. The curve's shape is r²SCAN+rVV10's: the volume takes only its slope from AFQMC, and the bulk modulus its curvature too."], "values": {"volume_by_AFQMC_in_Å³_per_atom": 35.12, "correction_by_AFQMC_to_the_volume_in_%": -1.4, "bulk_modulus_by_AFQMC_in_GPa": 25}, "structure": {"cell": {"a": 5.627}, "sites": [["Cs", "1a", 0, 0, 0], ["Pb", "1b", 0.5, 0.5, 0.5], ["Cl", "3c", 0, 0.5, 0.5]], "relaxed_in": "r²SCAN+rVV10", "starting_structure": "a calculated one from the Materials Project"}, "notes_on_the_results": {"notes": ["Volume by AFQMC: 35.12 ± 0.53 Å³ per atom, with the atoms at rest, which is 1.4% smaller than r²SCAN+rVV10's 35.63. That makes a = 5.600 ± 0.028 Å. The difference is no more than the error, so it doesn't settle which volume is the larger.", "Bulk modulus by AFQMC: 25 ± 3 GPa, at that volume. On the same path r²SCAN+rVV10 gives 27 GPa, at its own volume.", "From the smallest volume to the largest, AFQMC's energy changes by 12 meV per atom, and r²SCAN+rVV10's by −5. Of AFQMC's, Hartree–Fock gives −151, the RPA's correlation 146 and the walk 18.", "Found in the same way, and set against r²SCAN+rVV10's, the volume with Hartree–Fock alone is far over 5% larger, and with the RPA on Hartree–Fock orbitals it is about the same."], "on_the_method": {"uncertainty_of_the_calculation": {"bulk modulus": "3.0 GPa", "volume": "0.53 Å³ per atom"}}}, "run_times": {"this_calculation": ["Our DFT code, PBEsol ground state (5 atoms, 3×3×3 k-mesh): 1 s on 4 vCPUs (AMD EPYC).", "Our DFT code, r²SCAN+rVV10 relaxation in a fixed cell, 3 runs (5 atoms, 256 k-points, 1 step): 6 to 7 s each on 4 vCPUs (AMD EPYC), summing to 19 s.", "Our DFT code, free-projection AFQMC energy with its PBEsol orbitals, 3 runs (5 atoms, 1 k-point, 44 correlated electrons, 143 orbitals): from 3.0 min to 5.0 min (both of those: statistical error of 1.2 meV per atom) on 16 vCPUs, summing to 12 min."]}}